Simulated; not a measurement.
{"formula": "Re3As7", "space_group": "Im-3m", "property": "electric field gradients and quadrupole couplings", "method": {"name": "r²SCAN", "program": "dft", "known_error": "In our tests on 74 crystals, 83 quadrupole couplings of various elements lay typically 10% from the measured ones, and within 25% four times in five, though small ones can be far off."}, "notes": ["The gradients are for atoms at rest. Vzz is the tensor's principal value of largest size. A coupling is the size of eQVzz/h, for the isotope's tabulated quadrupole moment Q (Stone, IAEA, INDC(NDS)-0833, 2021). A site's number counts its element's sites in the structure's order. The gradients are calculated with harder PAW data than usual, which can change the gradients at elements other than Re by about a tenth.", "Spin–orbit coupling is left out, which can move the gradients at and beside Re. In our tests it moved some heavy elements' by next to nothing, and Bi's in Bi₂Se₃ by over half."], "caution": "Some of these results are doubtful; see the notes after them.", "structure": {"cell": {"a": 8.794}, "sites": [["Re", "12e", 0.3407, 0, 0], ["As", "12d", 0.25, 0, 0.5], ["As", "16f", 0.1659, 0.1659, 0.1659]], "relaxed_in": "r²SCAN", "starting_structure": "a measured one from the Crystallography Open Database"}, "values": {"sites": {"Re": {"Vzz_1e21_V_per_m2": -12.6, "asymmetry": 0.0, "Vzz_axis": "along ⟨100⟩ (towards a neighbouring Re)", "isotope": "187Re", "quadrupole_coupling_size_MHz": 590, "highest_NQR_line_MHz": 177}, "As1": {"Vzz_1e21_V_per_m2": 2.57, "asymmetry": 0.0, "isotope": "75As", "quadrupole_coupling_size_MHz": 19.3, "highest_NQR_line_MHz": 9.67}, "As2": {"Vzz_1e21_V_per_m2": 11.0, "asymmetry": 0.0, "isotope": "75As", "quadrupole_coupling_size_MHz": 82.9, "highest_NQR_line_MHz": 41.4}}}, "ground_state": {"method": "r²SCAN", "program": "dft", "energy_above_hull_meV_per_atom": 29, "magnetic_order": "none"}, "notes_on_the_results": {"notes": ["Among the atoms of Re, Vzz lies along 3 different directions.", "By Löwdin's projections, Re's d orbitals hold 6.12 electrons, and dxy + dx²−y² − (dxz + dyz)/2 − dz² is −0.13, with z along the axis of Vzz. These counts move charge from anions to cations, so they compare only between sites with like neighbours, and to about 0.03 electron. A positive imbalance makes Vzz more positive, but uneven p orbitals, which aren't counted, often outweigh it.", "At As1 and As2, a coarser mesh of k-points may change the gradient by up to a quarter, or by 0.04 × 10²¹ V/m² where it is small."]}, "run_times": {"this_property": ["r²SCAN single point with electric field gradients (20 atoms, 500 k-points, 800 eV cutoff): 36 s on 16 vCPUs (AMD EPYC).", "r²SCAN single point with electric field gradients (20 atoms, 7×7×7 k-mesh, 800 eV cutoff): 87 s on 4 vCPUs (AMD EPYC).", "r²SCAN single point (20 atoms, 7×7×7 k-mesh): 41 s on 4 vCPUs (AMD EPYC).", "Together these used 18 vCPU-minutes."]}}